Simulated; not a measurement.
{"formula": "Ag2FeGeSe4", "space_group": "Pmn2_1", "property": "surface energy and band edges", "of": {"face": "(1 1 0)", "termination": "GeSe, with Se at 0.40 Å beneath it as cut"}, "method": {"name": "r²SCAN on a slab, with HSE06 for the band edges that are marked so", "program": "dft"}, "notes": ["The cut breaks 5.4 Ag–Se (2.66 to 2.67 Å) and 2.7 Ge–Se (2.41 Å) bonds per nm², for the two new faces together.", "The slab is bare and stoichiometric. A learned potential (PET-OMat) chose its cut and starting positions, from which r²SCAN relaxed it, with its middle held.", "The remaining notes are on the crystal's structure and ground state.", "r²SCAN can choose the wrong magnetic order, or give one to a crystal that really has none."], "caution": "Some of these results are doubtful; see the notes after them.", "values": {"surface_energy_J_per_m2": null, "ionisation_energy_eV": null, "electron_affinity_eV": null}, "structure": {"cell": {"a": 7.962, "b": 7.293, "c": 6.824}, "sites": [["Ag", "4b", 0.2431, 0.1775, 0], ["Fe", "2a", 0, 0.3468, 0.4731], ["Ge", "2a", 0, 0.6626, 0.9816], ["Se", "2a", 0, 0.3674, 0.8316], ["Se", "2a", 0, 0.6487, 0.3323], ["Se", "4b", 0.2526, 0.1713, 0.3828]], "relaxed_in": "r²SCAN", "starting_structure": "a calculated one from the Materials Cloud three-dimensional crystals database, as copied in the data set Massive Atomic Diversity", "slab": {"atoms": 64, "thickness_A": 21.5, "surface_cell": {"a": 6.82, "b": 10.8, "gamma": 90.0}}}, "ground_state": {"method": "r²SCAN", "program": "dft", "energy_above_hull_meV_per_atom": 19, "magnetic_order": "antiferromagnetic"}, "notes_on_the_results": {"notes": ["The slab, or the cell that it's set against, may not have kept the crystal's state of spins and orbitals, since the slab has under a quarter of that cell's gap. So its figures are unreliable, and none is given as a value.", "The remaining notes are on the crystal's structure and ground state.", "Without a U, the gap in r²SCAN of a compound with moments on an open d shell can be several times too narrow."], "on_the_method": {"known_error": "None applies, since it gives no value."}}, "run_times": {"this_property": ["The learned potential PET-OMat, first guess at the structure, which DFT may not use (32 atoms): 8 s on 4 vCPUs (Intel Xeon).", "The learned potential PET-OMat, screening and relaxations of candidate slabs, 3 runs (at most 96 atoms): from 52 s (1 face) to 6.2 min (9 faces) on 16 vCPUs, summing to 8.5 min.", "r²SCAN relaxation in a fixed cell, 10 runs (spin-polarised, cell with vacuum): from 1.9 min (64 atoms, 8 k-points, 5 steps) to 16 min (96 atoms, 18 k-points, 7 steps) on 16 vCPUs (AMD EPYC), summing to 65 min.", "r²SCAN single point, 16 runs (spin-polarised): from 40 s (32 atoms, 6 k-points, cell with vacuum) to 18 min (96 atoms, 32 k-points, cell with vacuum) on 16 vCPUs (AMD EPYC), summing to 68 min.", "r²SCAN single point with band energies, 4 runs (spin-polarised): from 14 s (32 atoms, 12 k-points, bands at 1 k-point) to 7.7 min (96 atoms, 10 k-points, bands at 14 k-points, cell with vacuum) on 16 vCPUs (AMD EPYC), summing to 14 min.", "HSE06 single point with band energies (32 atoms, 8 k-points, bands at 2 k-points, spin-polarised): 3.3 min on 32 vCPUs (AMD EPYC).", "HSE06 single point, 2 runs (64 atoms, 6 k-points, spin-polarised, cell with vacuum): 17 min each on 32 vCPUs (Intel Xeon).", "HSE06 single point, 2 runs (32 atoms, 6 k-points, spin-polarised, cell with vacuum): 5.7 to 7.3 min each on 16 vCPUs (AMD EPYC).", "Together these used 65 vCPU-hours.", "These runs were for 4 cuts of its faces together."]}}